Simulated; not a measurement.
{"material": "amorphous Sb₄₈Se₅₂", "family": "infrared chalcogenide glasses", "design": {"base": "Se", "second": "Sb", "second_percent": 48, "third": null, "third_percent": 0, "fourth": null, "fourth_percent": 0}, "nominal_atomic_percent": {"Sb": 48.0, "Se": 52.0}, "method": "One cell of this glass, which learned potentials quenched from the melt and DFT then relaxed. One cell's values scatter about the glass's. The melts were cooled under a load, which was chosen to bring six trial glasses near their measured densities. So fast a quench leaves more disorder than a real glass has, and the composition may really crystallise or unmix. VASP then calculated the cells in r²SCAN+rVV10 at one k-point, without spin. A cell counts as relaxed if no force is over 0.15 eV/Å. A learned potential proposes how the ions follow a strain or a field, and directions in which it slides are pinned. That can leave one cell's modulus a fifth too high. The moduli are Voigt's averages, an upper bound. Neighbours are counted within 0.4 Å of the sum of their covalent radii but not across four-membered rings, and their means are over the atoms. The mean bond length averages each kind of bond's median. The formation energy is from the elements' crystals and molecules, whose runs had their own cutoff and k-meshes, with no correction. The electrons' responses are plain r²SCAN's. The spectrum is of independent electrons on a finer mesh, with the empty bands raised by HSE06's shift. Tauc's line is fitted where α is 100,000 to 400,000 per cm. The index is at 1550 nm, from that spectrum alone. The index leaves out the defects' absorption, below the Tauc gap or under 0.25 eV in r²SCAN. A nearly gapless cell's index can be a fifth from the others'.", "check_against_measurements": {"summary": "Against measurements on chalcogenide films and glasses, this method's mean error, and its root-mean-square error in a change, were: density 3% low and 4% (32 cases, and 1 with no value); Young's modulus 14% low and 20% (32 cases); index 7% high and 11% (18 cases); dielectric constant κ 4% high and 24% (8 cases, and 2 with no value); Tauc gap 22% low and 29% (27 cases). Over amorphous materials of all sorts, they were 1% high and 2% for 50 bond lengths, and 1% high and 13% for 53 coordination numbers. Between like materials the Tauc gap did no better than predicting no change. There were too few cases to judge dielectric constant κ. No formation energy or thermal conductivity was compared.", "properties": {"density": {"bar": "met", "least_change_taken_as_resolved": "10%"}, "Young's modulus": {"bar": "missed, with an error in a change of 20%, against a bar of 13% and 44% for predicting no change", "least_change_taken_as_resolved": "22%"}, "refractive index": {"bar": "missed, with an error in a change of 11%, against a bar of 3.5% and 22% for predicting no change", "least_change_taken_as_resolved": "13%"}, "mean bond length": {"bar": "missed, with an error in a change of 2.7% among films, against a bar of 2% and 22% for predicting no change", "least_change_taken_as_resolved": "4%"}, "mean coordination number": {"bar": "missed, with an error in a change of 13% (15% among films), against a bar of 10% and 69% for predicting no change", "least_change_taken_as_resolved": "17%"}}, "failed": {"Tauc gap, between like materials": "an error in a change of 29%, against a bar of 9% and 24% for predicting no change"}}, "atoms_in_the_cell": {"Sb": 48, "Se": 52}, "density_g_per_cm3": 5.326, "youngs_modulus_gpa": 19.087, "mean_coordination": 2.68, "mean_bond_length_angstrom": 2.685, "formation_energy_ev_per_atom": -0.134, "bulk_modulus_gpa": 16.726, "shear_modulus_gpa": 7.286, "failures": [], "structure_from_the_learned_potential": {"cubic_cell_side_angstrom": 14.348, "positions_angstrom": {"Sb": [[13.521, 6.435, 8.068], [6.346, 13.56, 0.783], [4.099, 4.008, 3.778], [13.869, 11.108, 9.571], [2.596, 8.222, 7.058], [5.3, 11.945, 4.763], [2.177, 12.264, 8.222], [7.119, 5.461, 8.451], [3.392, 3.076, 10.381], [11.266, 1.502, 2.605], [9.417, 8.825, 4.631], [6.488, 0.689, 7.617], [9.716, 3.021, 11.399], [10.416, 13.145, 11.565], [9.225, 5.551, 12.657], [3.273, 5.006, 8.13], [6.568, 2.745, 2.852], [9.175, 13.99, 3.226], [6.908, 9.35, 1.496], [10.078, 6.835, 6.929], [12.118, 9.353, 11.176], [7.882, 8.765, 11.964], [8.273, 0.955, 13.711], [10.814, 4.059, 8.911], [13.285, 7.501, 4.632], [12.891, 14.222, 4.324], [11.167, 14.094, 8.739], [12.32, 14.31, 0.346], [2.027, 13.178, 11.05], [2.197, 13.243, 2.085], [12.908, 2.031, 8.302], [0.744, 10.463, 14.03], [9.917, 0.269, 6.177], [10.565, 11.519, 2.621], [9.493, 6.336, 2.36], [12.307, 3.874, 0.508], [5.997, 5.653, 5.211], [2.305, 1.471, 5.747], [5.05, 10.611, 12.816], [5.975, 11.171, 7.517], [0.988, 11.05, 4.205], [6.194, 4.894, 0.939], [0.775, 4.316, 3.763], [0.061, 6.81, 1.179], [2.844, 9.244, 2.812], [0.576, 4.567, 12.273], [3.154, 1.232, 13.709], [6.405, 4.956, 12.141]], "Se": [[6.962, 3.403, 10.034], [3.955, 11.244, 1.436], [3.83, 0.958, 1.897], [0.881, 2.451, 10.798], [5.046, 3.557, 6.882], [0.686, 1.092, 3.554], [11.828, 8.429, 7.968], [1.392, 7.966, 13.608], [3.172, 4.988, 12.115], [0.489, 9.663, 6.336], [8.708, 2.196, 7.331], [9.303, 8.456, 0.786], [9.971, 10.73, 10.643], [12.11, 2.61, 12.554], [4.863, 13.733, 12.916], [12.595, 5.079, 3.646], [1.094, 7.581, 9.294], [13.296, 8.861, 2.4], [6.012, 2.693, 13.437], [13.093, 12.465, 2.06], [8.234, 8.706, 6.907], [12.283, 6.393, 14.099], [13.779, 13.327, 10.919], [0.63, 3.501, 0.321], [12.563, 10.538, 13.459], [5.66, 8.026, 13.296], [1.191, 13.847, 14.094], [6.952, 6.903, 2.893], [0.91, 3.634, 6.28], [10.017, 13.118, 14.348], [11.275, 10.596, 5.003], [5.013, 6.691, 9.232], [1.973, 10.635, 11.719], [4.657, 13.08, 8.766], [12.531, 5.511, 10.246], [12.385, 12.104, 7.682], [7.411, 11.378, 13.985], [3.673, 5.184, 1.496], [1.454, 6.762, 4.47], [4.489, 9.118, 4.774], [11.998, 2.094, 5.836], [8.644, 6.963, 10.106], [6.428, 10.374, 10.592], [8.075, 12.93, 7.702], [8.012, 4.104, 4.537], [1.181, 0.525, 7.831], [5.856, 0.329, 5.134], [3.609, 9.928, 8.675], [7.975, 13.993, 11.425], [2.795, 12.678, 5.222], [7.841, 10.811, 3.585], [9.244, 4.238, 0.762]]}}, "structure_relaxed_by_dft": {"cubic_cell_side_angstrom": 14.585, "positions_angstrom": {"Sb": [[13.562, 6.577, 8.366], [6.158, 13.575, 0.582], [4.116, 4.507, 3.685], [14.193, 11.218, 9.798], [2.58, 8.441, 7.277], [5.397, 12.316, 4.684], [2.309, 12.554, 8.346], [7.11, 5.212, 8.504], [3.27, 3.019, 10.395], [11.588, 1.413, 2.746], [9.617, 8.814, 4.821], [6.701, 0.83, 7.455], [10.052, 2.804, 11.686], [10.435, 13.378, 12.103], [9.358, 5.36, 12.817], [3.272, 5.122, 8.293], [6.492, 3.029, 2.791], [9.52, 14.25, 3.692], [7.04, 9.553, 1.306], [10.141, 7.181, 7.162], [12.299, 9.681, 11.496], [8.209, 8.626, 11.921], [8.032, 0.989, 13.97], [11.001, 3.959, 9.199], [13.461, 7.652, 4.793], [13.384, 14.479, 4.413], [11.995, 14.362, 9.259], [12.352, 14.285, 0.523], [1.955, 13.571, 11.262], [2.646, 13.462, 2.245], [13.316, 2.278, 8.425], [0.596, 10.769, 14.421], [10.411, 0.125, 6.512], [10.627, 11.677, 2.876], [10.092, 6.642, 1.997], [12.562, 3.884, 0.634], [6.129, 6.021, 5.122], [2.482, 1.596, 5.907], [5.261, 10.357, 12.461], [6.097, 11.539, 7.49], [1.08, 11.405, 4.423], [6.425, 5.321, 0.97], [0.799, 4.486, 3.872], [14.566, 7.043, 1.279], [2.82, 9.471, 2.978], [0.662, 4.735, 12.475], [2.922, 0.824, 13.541], [6.571, 4.742, 12.227]], "Se": [[7.05, 3.184, 10.15], [3.797, 11.217, 1.22], [4.158, 0.874, 1.514], [0.756, 2.578, 10.986], [5.054, 3.85, 6.87], [0.981, 1.128, 3.668], [11.982, 8.679, 8.235], [1.143, 8.213, 13.889], [3.272, 4.845, 12.28], [0.495, 9.915, 6.467], [8.98, 2.157, 7.074], [9.448, 8.717, 0.521], [10.172, 11.065, 10.888], [12.38, 2.619, 12.934], [4.721, 13.627, 12.965], [12.81, 5.198, 3.913], [0.949, 7.834, 9.433], [13.43, 9.031, 2.545], [5.964, 2.615, 13.621], [13.241, 12.543, 2.294], [8.21, 8.901, 7.007], [12.313, 6.484, 14.562], [13.867, 13.495, 11.192], [0.633, 3.679, 0.279], [12.661, 10.932, 13.761], [5.953, 7.944, 13.242], [1.072, 13.961, 0.229], [7.345, 7.048, 2.81], [0.985, 3.703, 6.346], [9.963, 13.216, 0.193], [11.339, 10.688, 5.234], [5.149, 6.58, 9.449], [1.72, 11.078, 12.033], [4.765, 13.38, 8.795], [12.609, 5.57, 10.532], [12.794, 12.405, 7.84], [7.344, 11.377, 13.82], [3.939, 5.893, 1.506], [1.392, 6.932, 4.66], [4.533, 9.367, 4.858], [12.289, 2.034, 5.985], [8.8, 6.632, 10.256], [6.658, 9.939, 10.313], [8.136, 13.237, 7.798], [7.88, 4.142, 4.665], [1.497, 0.692, 8.093], [5.999, 0.364, 4.972], [3.627, 10.165, 8.84], [8.032, 14.223, 11.667], [2.903, 12.806, 5.667], [7.814, 11.235, 3.225], [9.455, 4.342, 0.846]]}}, "run_times": ["melt and quench on a learned NEP in LAMMPS, and an anneal on PET-MAD-S 1.6, 6 runs (100 atoms): 722 to 860 s each on 4 vCPUs (AMD EPYC, Intel Xeon).", "r²SCAN+rVV10 relaxation in VASP, 6 runs (100 atoms): 578 to 2,541 s each on 16 vCPUs (AMD EPYC, Intel Xeon).", "r²SCAN response to a field in VASP, 3 runs (100 atoms): 1,702 to 3,765 s each on 16 vCPUs (AMD EPYC).", "r²SCAN+rVV10 elastic constants in VASP, 5 runs (100 atoms): 539 to 1,120 s each on 16 vCPUs (AMD EPYC).", "HSE06 levels in VASP, 3 runs (100 atoms): 133 to 164 s each on 16 vCPUs (AMD EPYC).", "r²SCAN optical spectrum in VASP, 3 runs (100 atoms): 327 to 635 s each on 16 vCPUs (AMD EPYC, Intel Xeon).", "r²SCAN+rVV10 force constants in VASP, 2 runs (100 atoms): 392 to 449 s each on 16 vCPUs (AMD EPYC)."]}